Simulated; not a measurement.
{"series": "CH_S in monolayer MoS₂", "what_changes": "the biaxial strain", "about": "These values are gathered from the members' own records, and the series may have further members that aren't given here. A pair of members is compared in the methods that have both. The methods disagree on it if two put it in opposite orders, each by more than any stated margin, and it's otherwise too close to tell if one is within that margin. Signs are counted likewise. A percentage is null where the mean size is within the margin. Agreement between methods doesn't show that they're right.", "quantities": [{"quantity": "the neutral defect's formation energy, with every element from its own phase, in eV", "methods_and_checks": ["Plane-wave DFT, of single defects or pairs in free-standing monolayers, in cells of 72 to 252 sites at Γ, with no spin–orbit coupling. Each charge's lowest shape and spin was searched for, and charged cells are corrected to a lone defect. HSE06, r²SCAN+rVV10 and rev-vdW-DF2 are relaxed on their own lattices. The screened hybrid, whose exact exchange follows the sheet's screening, is a single point on HSE06's structure. X_Y is X on a site of Y, v a vacancy, ad an adatom and i an interstitial. The levels missed their lab check, by about 15% of the gap against 12 that were measured on substrates, and ordered those no better than chance. HSE06's type of doping was right in 24 of 26 cases. No formation energy was checked against a measurement."], "members": [{"member": "-2%", "note": "In rev-vdW-DF2 a carrier spreads over the cell, unlike in HSE06.", "HSE06": 2.75, "r²SCAN+rVV10": 2.63, "rev-vdW-DF2": 2.55}, {"member": "0%", "note": "In rev-vdW-DF2 a carrier spreads over the cell, unlike in HSE06.", "HSE06": 2.91, "r²SCAN+rVV10": 2.79, "rev-vdW-DF2": 2.71}, {"member": "+2%", "note": "In r²SCAN+rVV10 and rev-vdW-DF2 a carrier spreads over the cell, unlike in HSE06.", "HSE06": 2.94, "r²SCAN+rVV10": 2.73, "rev-vdW-DF2": 2.71}, {"member": "+4%", "note": "A carrier spreads over the cell, so this value depends on the cell's size. In r²SCAN+rVV10 it moves by +0.06 eV from Γ to the zone's boundary.", "HSE06": 2.89, "r²SCAN+rVV10": 2.69, "rev-vdW-DF2": 2.66}], "agreement": {"margin": 0.1, "all methods": {"on_each_member's_sign": {"agree": 4, "disagree": 0}, "on_each_pair's_order": {"agree": 1, "disagree": 0, "too_close_to_tell": 5}}, "r²SCAN+rVV10 against HSE06": {"on_each_member's_sign": {"agree": 4, "disagree": 0}, "on_each_pair's_order": {"agree": 1, "disagree": 0, "too_close_to_tell": 5}, "mean_difference": -0.163, "mean_absolute_difference_as_percent_of_the_mean_size": 5.7, "mean_absolute_difference_in_changes_between_members_as_percent_of_their_mean_size": null}, "rev-vdW-DF2 against HSE06": {"on_each_member's_sign": {"agree": 4, "disagree": 0}, "on_each_pair's_order": {"agree": 3, "disagree": 0, "too_close_to_tell": 3}, "mean_difference": -0.215, "mean_absolute_difference_as_percent_of_the_mean_size": 7.5, "mean_absolute_difference_in_changes_between_members_as_percent_of_their_mean_size": null}}}, {"quantity": "the (+1/0) level, in eV above the middle of each method's own gap", "methods_and_checks": ["Plane-wave DFT, of single defects or pairs in free-standing monolayers, in cells of 72 to 252 sites at Γ, with no spin–orbit coupling. Each charge's lowest shape and spin was searched for, and charged cells are corrected to a lone defect. HSE06, r²SCAN+rVV10 and rev-vdW-DF2 are relaxed on their own lattices. The screened hybrid, whose exact exchange follows the sheet's screening, is a single point on HSE06's structure. X_Y is X on a site of Y, v a vacancy, ad an adatom and i an interstitial. The levels missed their lab check, by about 15% of the gap against 12 that were measured on substrates, and ordered those no better than chance. HSE06's type of doping was right in 24 of 26 cases. No formation energy was checked against a measurement."], "members": [{"member": "-2%", "note": "HSE06's gap is 2.50 eV. The defect overlaps its images, so this value depends on the cell's size.", "HSE06": -1.49, "screened hybrid": -1.42}, {"member": "0%", "note": "HSE06's gap is 2.22 eV. The defect overlaps its images, so this value depends on the cell's size.", "HSE06": -1.34, "screened hybrid": -1.29}, {"member": "+2%", "note": "No such level was found in or near the gap."}, {"member": "+4%", "note": "No such level was found in or near the gap."}], "agreement": {"margin": 0.1, "screened hybrid against HSE06": {"on_each_member's_sign": {"agree": 2, "disagree": 0}, "on_each_pair's_order": {"agree": 1, "disagree": 0}, "mean_difference": 0.06, "mean_absolute_difference_as_percent_of_the_mean_size": 4.2, "mean_absolute_difference_in_changes_between_members_as_percent_of_their_mean_size": 13.3}}}, {"quantity": "the (0/-1) level, in eV above the middle of each method's own gap", "methods_and_checks": ["Plane-wave DFT, of single defects or pairs in free-standing monolayers, in cells of 72 to 252 sites at Γ, with no spin–orbit coupling. Each charge's lowest shape and spin was searched for, and charged cells are corrected to a lone defect. HSE06, r²SCAN+rVV10 and rev-vdW-DF2 are relaxed on their own lattices. The screened hybrid, whose exact exchange follows the sheet's screening, is a single point on HSE06's structure. X_Y is X on a site of Y, v a vacancy, ad an adatom and i an interstitial. The levels missed their lab check, by about 15% of the gap against 12 that were measured on substrates, and ordered those no better than chance. HSE06's type of doping was right in 24 of 26 cases. No formation energy was checked against a measurement."], "members": [{"member": "-2%", "note": "HSE06's gap is 2.50 eV. In rev-vdW-DF2 and r²SCAN+rVV10 with spin–orbit coupling a carrier spreads over the cell, unlike in HSE06.", "HSE06": -0.67, "screened hybrid": -0.61, "r²SCAN+rVV10": -0.53, "rev-vdW-DF2": -0.43}, {"member": "0%", "note": "HSE06's gap is 2.22 eV. In rev-vdW-DF2 a carrier spreads over the cell, unlike in HSE06.", "HSE06": -0.53, "screened hybrid": -0.48, "r²SCAN+rVV10": -0.42, "rev-vdW-DF2": -0.4}, {"member": "+2%", "note": "HSE06's gap is 1.75 eV. In r²SCAN+rVV10, rev-vdW-DF2 and r²SCAN+rVV10 with spin–orbit coupling a carrier spreads over the cell, unlike in HSE06.", "HSE06": -0.38, "screened hybrid": -0.35, "r²SCAN+rVV10": -0.21, "rev-vdW-DF2": -0.23}, {"member": "+4%", "note": "HSE06's gap is 1.29 eV. A carrier spreads over the cell, so this is a shallow, band-like level whose depth is mostly set by the cell's size, above all in the screened hybrid. In r²SCAN+rVV10 it moves by -0.06 eV from Γ to the zone's boundary.", "HSE06": -0.17, "screened hybrid": -0.15, "r²SCAN+rVV10": -0.03, "rev-vdW-DF2": -0.05}], "agreement": {"margin": 0.1, "all methods": {"on_each_member's_sign": {"agree": 3, "disagree": 0, "too_close_to_tell": 1}, "on_each_pair's_order": {"agree": 5, "disagree": 0, "too_close_to_tell": 1}}, "screened hybrid against HSE06": {"on_each_member's_sign": {"agree": 4, "disagree": 0}, "on_each_pair's_order": {"agree": 6, "disagree": 0}, "mean_difference": 0.04, "mean_absolute_difference_as_percent_of_the_mean_size": 9.1, "mean_absolute_difference_in_changes_between_members_as_percent_of_their_mean_size": 8.5}, "r²SCAN+rVV10 against HSE06": {"on_each_member's_sign": {"agree": 3, "disagree": 0, "too_close_to_tell": 1}, "on_each_pair's_order": {"agree": 6, "disagree": 0}, "mean_difference": 0.14, "mean_absolute_difference_as_percent_of_the_mean_size": 32.0, "mean_absolute_difference_in_changes_between_members_as_percent_of_their_mean_size": 10.9}, "rev-vdW-DF2 against HSE06": {"on_each_member's_sign": {"agree": 3, "disagree": 0, "too_close_to_tell": 1}, "on_each_pair's_order": {"agree": 5, "disagree": 0, "too_close_to_tell": 1}, "mean_difference": 0.16, "mean_absolute_difference_as_percent_of_the_mean_size": 36.6, "mean_absolute_difference_in_changes_between_members_as_percent_of_their_mean_size": 23.0}}}]}